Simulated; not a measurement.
{"formula": "Rb2KTaSe4", "space_group": "I-42m", "property": "effective masses", "method": {"name": "r²SCAN+rVV10 without spin–orbit coupling or phonons, as the bare bands' conductivity masses, averaged over each edge's carriers at 300 K", "program": "The DFT code and BoltzTraP2 26.3.1", "known_error": "In our tests against HSE06 with spin–orbit coupling, r²SCAN's mean masses were 8% off for the electrons of 12 semiconductors and 13% off for the holes of nine, which were mostly too light."}, "notes": ["A carrier's mass is the harmonic mean over directions.", "The distance to the next band is the least at one k-point, among the states within 0.1 eV of the edge.", "Spin–orbit coupling on its heavy atoms can change the masses markedly.", "Spin–orbit coupling splits a degenerate valence top, and can make the holes' density-of-states mass lighter.", "Coordinates of k are in the reciprocal axes of the conventional cell.", "The remaining notes are on the crystal's structure and ground state.", "The gap in r²SCAN+rVV10 is typically 20 to 30% too narrow, by our tests."], "values": {"electron_mass_mₑ": 1.0, "electron_masses_by_direction_mₑ": {"in the ab plane": 0.98, "along c": 1.1}, "electron_density_of_states_mass_mₑ": 1.1, "effective_density_of_conduction_states_at_300_K_per_cm3": 3.1e+19, "conduction_bottom_at": "zone-boundary point k = (1, 0, 0)", "distance_to_the_next_conduction_band_eV": 0.01, "hole_mass_mₑ": 1.3, "hole_masses_by_direction_mₑ": {"in the ab plane": 1.2, "along c": 1.6}, "hole_density_of_states_mass_mₑ": 2.2, "effective_density_of_valence_states_at_300_K_per_cm3": 8e+19, "valence_top_at": "zone-boundary point k = (1, 0, 0)", "distance_to_the_next_valence_band_eV": 0.0}, "structure": {"cell": {"a": 8.242, "c": 7.935}, "sites": [["Rb", "4c", 0, 0.5, 0], ["K", "2a", 0, 0, 0], ["Ta", "2b", 0, 0, 0.5], ["Se", "8i", 0.1682, 0.1682, 0.3234]], "relaxed_in": "r²SCAN+rVV10", "starting_structure": "a calculated one from the Open Quantum Materials Database"}, "ground_state": {"method": "r²SCAN+rVV10", "program": "dft", "energy_above_hull_meV_per_atom": 37, "magnetic_order": "none"}, "notes_on_the_results": {"notes": ["Two bands meet at the valence top, to within 5 meV."]}, "run_times": {"this_property": ["r²SCAN+rVV10 single point with band energies, 2 runs (8 atoms, 32 k-points): 8 s (bands at 11 k-points) and 19 s (bands at 27 k-points) on 4 vCPUs.", "r²SCAN+rVV10 single point with band energies, 4 runs (8 atoms, 32 k-points): from 11 s (bands at 86 k-points) to 20 s (bands at 320 k-points) on 16 vCPUs, summing to 56 s.", "BoltzTraP2, band interpolation and Boltzmann transport (8 atoms, 5 bands, 217 irreducible k-points): 6 s on 4 vCPUs (AMD EPYC).", "Together these used 17 vCPU-minutes."]}}